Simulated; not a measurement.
{"formula": "Ti2FeRh", "space_group": "Fm-3m", "property": "magnetocrystalline anisotropy and orbital moments", "method": {"name": "r²SCAN with spin–orbit coupling, by second variation with a local stand-in for r²SCAN's exchange–correlation kernel in the spins' response", "program": "dft", "known_error": "We haven't tested its orbital moments against measurements."}, "notes": ["Orbital moments are means over a site's atoms, within atomic spheres, in second variation, and positive where parallel to the atom's spin.", "The finest k-mesh has 729 points, with 44 empty bands and a smearing of 0.1 eV.", "The remaining notes are on the crystal's structure and ground state.", "r²SCAN puts the magnetic metals Cr, Fe and Co too low in energy beside many of their compounds, so one that has been made can seem unstable, most of all where that element is among its competing phases.", "r²SCAN can give a metal moments that are too large, or that the real one lacks, and can choose the wrong order."], "structure": {"cell": {"a": 6.094}, "sites": [["Ti", "8c", 0.25, 0.25, 0.25], ["Fe", "4a", 0, 0, 0], ["Rh", "4b", 0.5, 0.5, 0.5]], "relaxed_in": "r²SCAN", "starting_structure": "a calculated one from the Alexandria database"}, "values": {"anisotropy_constant_MJ_per_m3": null, "spin_magnetisation_T": 0.18, "orbital_moments_μB": {"spins along a": {"Ti": -0.012, "Fe": 0.019, "Rh": 0.018}}}, "ground_state": {"method": "r²SCAN", "program": "dft", "energy_above_hull_meV_per_atom": 34, "magnetic_order": "ferromagnetic"}, "notes_on_the_results": {"notes": ["Spin–orbit coupling is added to the collinear state by second variation. In r²SCAN the spin moments within atomic spheres are Ti −0.42, Fe 1.91, Rh 0.28 μB.", "The crystal and its order are cubic, so to second order in the coupling no direction is favoured. The fourth-order constant that is left isn't calculated. In a metal it is usually some hundredths of a MJ/m³, but can be much more where an atom has a large orbital moment.", "The remaining notes are on the crystal's structure and ground state.", "The crystal lies 34 meV per atom above another structure of this formula, one from Alexandria in space group P4/mmm."]}, "run_times": {"this_property": ["r²SCAN single point with force-theorem magnetic anisotropy (4 atoms, 9×9×9 k-mesh, spin-polarised): 39 s on 4 vCPUs (Intel Xeon)."]}}